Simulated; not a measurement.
{"formula": "InVCl2F", "space_group": "P4/mmm", "property": "electric field gradients and quadrupole couplings", "method": {"name": "r²SCAN+U (U = 1 eV on V)", "program": "dft", "known_error": "In our tests on 74 crystals, none a known magnet or with a U, 83 quadrupole couplings lay typically 10% from the measured ones, but small ones can be far off, and in four salts with nearly degenerate d orbitals Fe's Mössbauer splittings were mostly 1.6 to 3 times too large."}, "notes": ["The gradients are for atoms at rest. Vzz is the tensor's principal value of largest size. A coupling is the size of eQVzz/h, for the isotope's tabulated quadrupole moment Q (Stone, IAEA, INDC(NDS)-0833, 2021).", "Spin–orbit coupling is left out, which can move the gradients at and beside In. In our tests it moved some heavy elements' by next to nothing, and Bi's in Bi₂Se₃ by over half.", "The gradients are those of the magnetic state, whose order, uneven filling of the orbitals or slight distortion can give a site a gradient or an asymmetry that the structure's symmetry forbids. Where it makes a site's atoms differ, the largest is given. An NQR line leaves out the hyperfine field of that order, which would split it.", "The remaining notes are on the crystal's structure and ground state.", "In our tests on five chlorides and bromides, the gap in r²SCAN with a U was up to 1.5 eV too narrow. We have tested no fluoride, whose gap may be several eV too narrow.", "r²SCAN+U can choose the wrong magnetic order, or give one to a crystal that really has none."], "structure": {"cell": {"a": 5.083, "c": 4.082}, "sites": [["In", "1a", 0, 0, 0], ["V", "1d", 0.5, 0.5, 0.5], ["Cl", "2e", 0, 0.5, 0.5], ["F", "1c", 0.5, 0.5, 0]], "relaxed_in": "r²SCAN+U (U = 1 eV on V)", "starting_structure": "a calculated one from the Alexandria database"}, "values": {"sites": {"In": {"Vzz_1e21_V_per_m2": -0.78, "asymmetry": 0.0, "isotope": "115In", "quadrupole_coupling_size_MHz": 14.6, "highest_NQR_line_MHz": 2.43}, "V": {"Vzz_1e21_V_per_m2": -6.24, "asymmetry": 0.0, "isotope": "51V", "quadrupole_coupling_size_MHz": 7.85, "highest_NQR_line_MHz": 1.68}, "Cl": {"Vzz_1e21_V_per_m2": 7.3, "asymmetry": 0.35, "Vzz_axis": "at right angles to c (towards a neighbouring V)", "isotope": "35Cl", "quadrupole_coupling_size_MHz": 14.4, "highest_NQR_line_MHz": 7.36}, "F": {"Vzz_1e21_V_per_m2": 9.12, "asymmetry": 0.0}}}, "ground_state": {"method": "r²SCAN+U", "program": "dft", "energy_above_hull_meV_per_atom": 66, "magnetic_order": "antiferromagnetic"}, "notes_on_the_results": {"notes": ["By Löwdin's projections, Cl's p orbital along the axis of Vzz holds 1.78 electrons, and the two across it 1.85 each on average. These counts move charge from anions to cations, so they compare only between sites with like neighbours, and to about 0.03 electron. In our tests an imbalance of under 0.2 electron followed the gradient poorly."]}, "run_times": {"this_property": ["r²SCAN+U single point with electric field gradients (10 atoms, 192 k-points, spin-polarised): 59 s on 4 vCPUs (Intel Xeon).", "r²SCAN+U single point (10 atoms, 192 k-points, spin-polarised): 45 s on 4 vCPUs (Intel Xeon).", "Together these used 6.9 vCPU-minutes."]}}